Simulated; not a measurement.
{"property": "core-level binding energies and their shifts (XPS)", "surface": "bare RuAl(110)", "species": "AlHMe2 (hydridodimethylaluminium), after a reaction on the surface. It is split into C2H6Al (bonded to the surface's Ru) and H (bonded to the surface's Ru). Within the adsorbate 1 Al–H bond opened.", "structure_from": "r²SCAN+rVV10 in our DFT code relaxed it, after a search with a learned potential. That search was for the whole adsorbate and met this product on the way, so other products may lie lower, and the barrier to it wasn't calculated. In that functional it lies at -3.36 eV from the clean slab and the free adsorbate.", "series": ["Core levels of the products of the adsorption of compounds of Al on bare RuAl(110), changing the ligands", "Core levels of the products of the adsorption of AlHMe2 on bare silicides and aluminides, changing the compound"], "slab": "The slab was cut from the bulk crystal, with 4 atomic layers. The lowest 2 are held at the bulk's places. Here its cell has 32 Ru, 33 Al, 7 H and 2 C in all, on 1.00 nm², which makes 1.00 of the added species per nm².", "definition": "A binding energy is the energy that takes one electron out of that atom's core shell, with the other electrons relaxed and the nuclei held, as in the main line of an X-ray photoelectron spectrum (XPS). It counts from the Fermi level. For a shift from a gas, the clean face's work function is added. A shift is this line less the other, so that a positive one is a higher binding energy. Its initial-state part is the change in the depth of the shell's Kohn–Sham level without a hole, and its final-state part is the rest, which is negative where the hole is better screened. Satellites, multiplets and vibrations are left out.", "method": "Plane-wave PAW DFT in VASP 6.6.1, in r²SCAN, RPBE and PBEsol, all on that one structure, with a cutoff of 450 eV, real-space projectors, Gaussian smearing of 0.15 eV, a Γ-centred 3×3 mesh, and the Coulomb kernel cut off across the vacuum. The PAW files are Ru, Al_GW, H and C. Each energy is the difference of two self-consistent total energies, with and without the hole (ΔSCF). The hole is spherical and has no spin, and the rest of the core is frozen. The runs have no spin. The electron goes to the Fermi level. Our own classical correction, for a charge and its mirror image with the calculated dipole, takes out the repulsion of the hole's periodic images. Charges are Bader's, from critic2, and count the hole's own. They're only a rough guide to a shift, since a hole makes its atom's basin swell, and the border between two atoms of one element moves easily. So a species' gain of Bader electrons overstates what the hole draws from the slab, most of all where its atom is bonded to the surface. A bond here is a distance within about 0.4 Å of the sum of two covalent radii. For H that is 0.3 Å, so a line's fragment may be named without an H that bridges to the surface.", "scale": "The calculation gives only differences, so each functional is made to match one measured line of each element, which no shift depends on: Al 2p3/2 at 72.7 eV from the Fermi level in aluminium (as given by Preobrajenski et al., 2021); C 1s at 290.84 eV in CH4 gas (as given by Wang and Chong, 2025); Ru 3d5/2 at 280 eV from the Fermi level in ruthenium (as given by the X-Ray Data Booklet).", "known_errors": "Our lab check was on faces of metals, clean and with atoms or small molecules. r²SCAN missed 19 measured shifts of the substrate's own top atoms by 0.07 eV on average, or 20% of their mean size (RPBE by 0.06 eV and PBEsol by 0.06 eV), and by 0.1 at most, and had the right sign in 15 of the 15 of 0.2 eV or more. It missed 34 binding energies by 0.20 eV on average, or 0.05% (RPBE by 0.26 eV and PBEsol by 0.27 eV), and by 0.7 at most. In a change of those from one species or surface to another it missed by 0.29 eV, or 23% of the changes' mean size. That met our own marks. It had no case like this one, with such a species on this sort of substrate, so these values' errors may be larger. The scale of Al and Ru is set in a metallic crystal, and carries over to other materials less well. On such scales r²SCAN's binding energies of gases were off from measurements by -0.1 to +0.1 eV for Sn, -1.2 to -0.3 eV for Ti, -1.1 to -0.3 eV for Cr, +0.3 to +0.4 eV for Fe and +0.2 to +0.9 eV for Co (at most 0.3%), and no other element was tested. A distance between such a line and another element's has that error too, and shifts between like compounds should be surer. On the molecules by which we chose the PAW files, r²SCAN's shifts differed on average from those of all-electron PySCF, whose whole core relaxes, by 0.15 eV for Al (6%; 6 molecules; 0.09 eV in the final-state part alone), 0.05 eV for C (1%; 10 molecules; 0.03 eV in the final-state part alone) and 0.34 eV for Ru (5%; 3 molecules; 0.07 eV in the final-state part alone). In tests on Al, Cu or Ru, a line moved by 0.02 eV on average and 0.07 at most with the holes twice as far apart, at the same coverage (6 holes, in PBEsol); by 0.01 eV on average and 0.02 at most with a finer k-mesh (6 holes, in PBEsol); by 0.04 eV on average and 0.14 at most with a cutoff of 600 eV and exact projectors (6 holes, in r²SCAN). At the top of a tall species the holes' distance moved one by 0.11 eV. No thicker slab of a metal was tested. No shift of a surface species from a free molecule was checked against measurements, and such a one also has the error of the face's vacuum level. The lines are for this coverage, and include the field of the species in the other cells. In three PBEsol tests outside metals, a quarter of the coverage moved a line by 0.14 to 0.37 eV, or 14 to 27% of the species' change to the vacuum level. A line also depends on its structure: bonds 0.02 Å shorter moved one molecule's Hf 4f by 0.22 eV.", "substrate": {"about": "Its own lines are of a hole in a supercell of 128 atoms of the bulk crystal, at the slab's calculated lattice. The scales' crystals have lattices of their own, so even a pure metal's line can differ a little from the one that sets its scale.", "binding_energy_eV": {"Ru 3d5/2": {"r²SCAN": 278.67, "RPBE": 278.71, "PBEsol": 278.68}, "Al 2p3/2": {"r²SCAN": 71.62, "RPBE": 71.71, "PBEsol": 71.67}}, "clean_face's_work_function_eV": {"r²SCAN": 4.75, "RPBE": 4.58, "PBEsol": 4.8}, "work_function_with_the_species_in_r²SCAN_eV": 4.44}, "lines": [{"line": "Al 2p3/2", "atom": "Al1", "which_is": "Al in C2H6Al, bonded to 2 C, and to 2 Ru of the surface", "atoms_like_it_with_itself": 1, "bond_lengths_ang": {"C": [1.95, 2.2], "surface Ru": [2.45, 2.46]}, "height_over_the_clean_face's_outermost_heavy_atom_ang": 2.0, "binding_energy_eV": {"r²SCAN": 72.63, "RPBE": 72.68, "PBEsol": 72.66}, "shifts": [{"from": "the substrate's own line", "eV": {"r²SCAN": 1.02, "RPBE": 0.97, "PBEsol": 0.99}, "initial-state_part_in_r²SCAN_eV": 0.82, "final-state_part_in_r²SCAN_eV": 0.2}, {"from": "free AlHMe2's Al bonded to H and 2 C", "eV": {"r²SCAN": -2.42, "RPBE": -2.49, "PBEsol": -2.32}, "initial-state_part_in_r²SCAN_eV": 0.84, "final-state_part_in_r²SCAN_eV": -3.26}], "in_r²SCAN": {"bader_charge_without_and_with_the_hole_e": [1.99, 1.09], "species'_gain_of_bader_electrons_with_the_hole": 1.63, "correction_for_the_hole's_images_already_included_eV": -0.01}}, {"line": "C 1s", "atom": "C2", "which_is": "C in C2H6Al, bonded to 3 H and Al, and to Ru of the surface", "atoms_like_it_with_itself": 1, "bond_lengths_ang": {"H": [1.09, 1.1, 1.1], "Al": [2.2], "surface Ru": [2.31]}, "height_over_the_clean_face's_outermost_heavy_atom_ang": 2.4, "binding_energy_eV": {"r²SCAN": 283.52, "RPBE": 283.59, "PBEsol": 283.64}, "shifts": [{"from": "free AlHMe2's C bonded to 3 H and Al", "eV": {"r²SCAN": -1.39, "RPBE": -1.47, "PBEsol": -1.31}, "initial-state_part_in_r²SCAN_eV": 1.55, "final-state_part_in_r²SCAN_eV": -2.94}], "in_r²SCAN": {"bader_charge_without_and_with_the_hole_e": [-0.53, -1.27], "species'_gain_of_bader_electrons_with_the_hole": 0.61, "correction_for_the_hole's_images_already_included_eV": -0.03}}, {"line": "C 1s", "atom": "C3", "which_is": "C in C2H6Al, bonded to 3 H and Al", "atoms_like_it_with_itself": 1, "bond_lengths_ang": {"H": [1.09, 1.09, 1.09], "Al": [1.95]}, "height_over_the_clean_face's_outermost_heavy_atom_ang": 3.9, "binding_energy_eV": {"r²SCAN": 283.45, "RPBE": 283.54, "PBEsol": 283.55}, "shifts": [{"from": "free AlHMe2's C bonded to 3 H and Al", "eV": {"r²SCAN": -1.46, "RPBE": -1.53, "PBEsol": -1.4}, "initial-state_part_in_r²SCAN_eV": 0.5, "final-state_part_in_r²SCAN_eV": -1.96}], "in_r²SCAN": {"bader_charge_without_and_with_the_hole_e": [-0.7, -1.35], "species'_gain_of_bader_electrons_with_the_hole": 0.61, "correction_for_the_hole's_images_already_included_eV": -0.2}}, {"line": "Ru 3d5/2", "atom": "Ru4", "which_is": "surface Ru bonded to 6 Al and 4 Ru, and to C and Al of the species", "atoms_like_it_with_itself": 1, "bond_lengths_ang": {"Al": [2.58, 2.58, 2.6, 2.6, 2.68, 2.73], "Ru": [2.97, 3.09, 3.1, 3.1], "species C": [2.31], "species Al": [2.45]}, "height_over_the_clean_face's_outermost_heavy_atom_ang": 0.2, "binding_energy_eV": {"r²SCAN": 278.95, "RPBE": 278.96, "PBEsol": 278.92}, "shifts": [{"from": "the substrate's own line", "eV": {"r²SCAN": 0.28, "RPBE": 0.25, "PBEsol": 0.24}, "initial-state_part_in_r²SCAN_eV": 0.26, "final-state_part_in_r²SCAN_eV": 0.02}], "in_r²SCAN": {"bader_charge_without_and_with_the_hole_e": [-1.83, -1.63], "correction_for_the_hole's_images_already_included_eV": 0.0}}, {"line": "Ru 3d5/2", "atom": "Ru5", "which_is": "surface Ru bonded to H, 6 Al and 4 Ru", "atoms_like_it_with_itself": 1, "bond_lengths_ang": {"H": [1.82], "Al": [2.58, 2.58, 2.59, 2.59, 2.61, 2.63], "Ru": [2.9, 2.97, 3.03, 3.04]}, "height_over_the_clean_face's_outermost_heavy_atom_ang": 0.1, "binding_energy_eV": {"r²SCAN": 278.6, "RPBE": 278.64, "PBEsol": 278.62}, "shifts": [{"from": "the substrate's own line", "eV": {"r²SCAN": -0.06, "RPBE": -0.06, "PBEsol": -0.06}, "initial-state_part_in_r²SCAN_eV": 0.06, "final-state_part_in_r²SCAN_eV": -0.12}], "in_r²SCAN": {"bader_charge_without_and_with_the_hole_e": [-1.6, -1.47], "correction_for_the_hole's_images_already_included_eV": 0.0}}, {"line": "Ru 3d5/2", "atom": "Ru6", "which_is": "surface Ru bonded to H, 6 Al and 4 Ru, and to Al of the species", "atoms_like_it_with_itself": 1, "bond_lengths_ang": {"H": [1.77], "Al": [2.58, 2.59, 2.59, 2.59, 2.6, 2.63], "Ru": [2.9, 3.01, 3.01, 3.09], "species Al": [2.46]}, "height_over_the_clean_face's_outermost_heavy_atom_ang": 0.1, "binding_energy_eV": {"r²SCAN": 278.76, "RPBE": 278.79, "PBEsol": 278.75}, "shifts": [{"from": "the substrate's own line", "eV": {"r²SCAN": 0.09, "RPBE": 0.08, "PBEsol": 0.06}, "initial-state_part_in_r²SCAN_eV": 0.06, "final-state_part_in_r²SCAN_eV": 0.03}], "in_r²SCAN": {"bader_charge_without_and_with_the_hole_e": [-2.14, -1.89], "correction_for_the_hole's_images_already_included_eV": 0.0}}], "agreement_of_the_functionals": {"shifts_whose_sign_they_agree_on": 5, "shifts_whose_sign_they_disagree_on": 0, "other_shifts_within_0.1_eV_of_zero_in_one_or_more": 2, "their_mean_span": "0.08 eV, or 9% of the shifts' mean size"}, "clean_face's_top_atoms'_binding_energies_in_r²SCAN_eV": ["Ru bonded to 6 Al and 4 Ru, 0.0 Å deep: 278.53", "Al bonded to 6 Ru and 4 Al, 0.0 Å deep: 71.71", "Al bonded to 8 Ru and 6 Al, 2.1 Å deep: 71.68", "Ru bonded to 8 Al and 6 Ru, 2.1 Å deep: 278.81"], "structure": {"about": "In Å, with z along the outward normal. The atoms with lines are numbered, and the rest of the species and the slab's nearest atoms follow.", "cell_ang": [[11.907, 0.0, 0.0], [-5.954, 8.42, 0.0], [0.0, 0.0, 21.0]], "atoms": ["Al1 0.00 0.00 0.00", "C2 -2.16 0.01 0.41", "C3 0.68 0.01 1.83", "Ru4 -1.62 -0.01 -1.84", "Ru5 4.37 0.00 -1.96", "Ru6 1.47 0.00 -1.97", "H -3.24 0.00 0.25", "H -1.97 0.90 1.02", "H -1.97 -0.88 1.03", "H 0.31 -0.85 2.40", "H 1.77 -0.02 1.85", "H 0.36 0.91 2.36", "H 2.88 0.28 -0.95", "Al 2.91 -2.14 -2.04", "Al 5.86 -2.10 -2.04", "Al 5.87 2.09 -2.03", "Al -3.06 -2.12 -2.06", "Al -3.06 2.11 -2.05", "Al -0.08 2.08 -2.05", "Al 2.91 2.14 -2.04", "Al -0.07 -2.09 -2.05", "Al 2.93 -0.01 -4.13", "Al -0.09 0.00 -4.09", "Al 5.86 -0.01 -4.12", "Ru 7.33 -0.01 -2.07", "Al -3.04 -0.01 -4.11", "Ru 1.41 -2.11 -4.12", "Ru 1.41 2.10 -4.12", "Ru 4.39 2.11 -4.13", "Ru 4.39 -2.12 -4.13", "Ru -1.56 -2.10 -4.12", "Ru -1.56 2.09 -4.12"]}, "run_times": ["the ground state of a slab in VASP, in PBEsol and then RPBE and then r²SCAN (74 atoms): 821 s on 16 vCPUs (AMD EPYC).", "a core hole of a slab in VASP, in PBEsol and then RPBE and then r²SCAN, 6 runs (74 atoms): 653 to 1,256 s each on 16 vCPUs (AMD EPYC)."]}